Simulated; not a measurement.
{"formula": "Y2ZnAl2", "space_group": "Immm", "property": "plasma frequency and Fermi velocity", "method": {"name": "r²SCAN", "program": "The DFT code and BoltzTraP2 26.3.1", "known_error": "In our tests on 28 metals, its plasma frequencies missed the measured ones by 13% in the median and were mostly too high, most of all in the magnets Fe and FeSn, at 1.7 and 2.6 times the measured."}, "notes": ["BoltzTraP2 interpolated the bands from 313 irreducible k-points. The sums over the Fermi surface are at 300 K, without spin–orbit coupling. The plasma frequency is Drude's, unscreened. All electrons are taken to have one mean free path λ, which isn't calculated. Correlations that make electrons heavier are left out.", "These are the figures of the magnetic order that is given, and can change much with that order."], "caution": "The crystal's structure or ground state is in some doubt; see the notes after the results.", "structure": {"cell": {"a": 4.158, "b": 5.699, "c": 9.388}, "sites": [["Y", "4i", 0, 0, 0.295], ["Zn", "2b", 0, 0.5, 0.5], ["Al", "4g", 0, 0.2603, 0]], "relaxed_in": "r²SCAN", "starting_structure": "a calculated one from the Alexandria database"}, "values": {"plasma_frequency_eV": 3.79, "rms_fermi_velocity_1e5_m_per_s": 4.45, "resistivity_times_mean_free_path_1e-16_ohm_m2": 16.3, "lowest_plasma_frequency_eV": 2.39, "highest_plasma_frequency_eV": 4.53, "resistivity_times_mean_free_path_along_best_axis_1e-16_ohm_m2": 11.3, "resistivity_times_mean_free_path_along_worst_axis_1e-16_ohm_m2": 36.4, "spin_polarisation_of_current_percent": 3}, "ground_state": {"method": "r²SCAN", "program": "dft", "energy_above_hull_meV_per_atom": 81, "magnetic_order": "ferromagnetic"}, "notes_on_the_results": {"notes": ["The plasma frequency is 4.53 eV along a, 4.12 along b and 2.39 along c, with a root mean square of 3.79.", "The resistivity times λ is 11.3 × 10⁻¹⁶ Ω m² along a, 14.8 along b and 36.4 along c, with a harmonic mean of 16.3.", "The mean plasma frequency is 2.72 eV for the majority spin and 2.65 eV for the minority spin, which add in squares. In these sums the two spins have 0.37 and 0.25 states per eV and atom, with root-mean-square velocities of 4.13 and 4.88 × 10⁵ m/s. With one relaxation time, the current's spin polarisation is 3%, in favour of the majority spin.", "The remaining notes are on the crystal's structure and ground state.", "The crystal lies 81 meV per atom above another structure of this formula, one from Alexandria in space group C2/m.", "DFT often gives a metal weak moments that the real one lacks, so this one's may not be real."]}, "run_times": {"this_property": ["r²SCAN single point with band energies, 3 runs (5 atoms, 864 k-points, spin-polarised): from 13 s (bands at 136 k-points) to 17 s (bands at 313 k-points) on 16 vCPUs (Intel Xeon), summing to 46 s.", "BoltzTraP2, band interpolation and Boltzmann transport, 2 runs (5 atoms, 9 bands): 7 s (136 irreducible k-points) and 8 s (313 irreducible k-points) on 4 vCPUs (AMD EPYC).", "Together these used 13 vCPU-minutes."]}}